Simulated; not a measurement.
{"formula": "Ba2ScNbS6", "space_group": "R-3m", "property": "orbital make-up of the electronic states", "method": {"name": "r²SCAN, with Löwdin's projections of the states", "program": "our DFT code", "known_error": "In our tests on 61 crystals, our DFT code and VASP agreed within 0.05 eV on a centre and 1 point on a share nine times in ten, but another choice of orbitals often changes a share by 10 to 60% of itself, and typically moves a centre by 0.1 eV, or by 0.3 for an early metal's d and 0.7 for a metal's p."}, "notes": ["Our DFT code projects the states on free atoms' orbitals, made orthogonal by Löwdin's method, and our own script averages over energy, so counts and shares are approximate.", "A shell's centre is the mean energy of the middle 80% of its filled states, over all its element's atoms, and its marks are the means around their 10% and 90% points. Its count includes its share of the bonds, so a formally empty shell has one too.", "Energies are from the valence-band top, and states are counted down to −17 eV. A shell may have gaps between its marks, so its centre is a mean and needn't be a level. Weight in a distant band can pull a mark far out, and the centre too.", "The shares of the highest filled and the lowest empty state are means over any states that are degenerate with them. Those within 0.3 eV can differ, since a flatter band nearby can outweigh that state.", "The rest of the states lies in shells that aren't named, such as most elements' outer s, or in no orbital, as between the atoms. Most metals' empty p shells aren't projected on, so their neighbours' counts and shares take in part of that weight.", "The empty d shell of Ba is projected on for the shares, and not for the counts.", "The d shells of Ba and Sc are wide enough to take in part of the neighbours' states, so their weight in the filled states can be too high.", "These states are calculated without spin–orbit coupling, which would split Ba 5p."], "caution": "The crystal's structure or ground state is in some doubt; see the notes after the results.", "structure": {"cell": {"a": 6.945, "c": 35.301}, "sites": [["Ba", "6c", 0, 0, 0.1274], ["Ba", "6c", 0, 0, 0.2919], ["Sc", "6c", 0, 0, 0.4129], ["Nb", "3a", 0, 0, 0], ["Nb", "3b", 0, 0, 0.5], ["S", "18h", 0.1633, 0.8367, 0.04], ["S", "18h", 0.1656, 0.8344, 0.4588]], "relaxed_in": "r²SCAN", "starting_structure": "a calculated one from the Alexandria database"}, "values": {"filled_shells": {"Ba 5p": {"electrons_per_atom": 6.0, "centre_eV": -12.96, "lower_mark_eV": -13.4, "upper_mark_eV": -12.1}, "Sc 3d": {"electrons_per_atom": 1.8, "centre_eV": null, "lower_mark_eV": null, "upper_mark_eV": -1.2}, "Nb 4d": {"electrons_per_atom": 3.8, "centre_eV": null, "lower_mark_eV": null, "upper_mark_eV": -2.2}, "S 3p": {"electrons_per_atom": 4.9, "centre_eV": -2.38, "lower_mark_eV": -4.1, "upper_mark_eV": -0.7}}, "shares_within_0.3_eV_of_the_valence_band_top_percent": {"S 3p": 96, "Ba 5d": 2, "Nb 4d": 1, "the rest": 1}, "shares_within_0.3_eV_of_the_conduction_band_bottom_percent": {"Nb 4d": 49, "S 3p": 23, "Sc 3d": 20, "Ba 5d": 4, "the rest": 4}, "shares_of_the_highest_filled_state_percent": {"S 3p": 99, "the rest": 1}, "shares_of_the_lowest_empty_state_percent": {"Nb 4d": 54, "Sc 3d": 24, "S 3p": 14, "Ba 5d": 5, "the rest": 4}}, "ground_state": {"method": "r²SCAN", "program": "our DFT code", "energy_above_hull_meV_per_atom": 45, "magnetic_order": "none"}, "notes_on_the_results": {"notes": ["Part of Sc 3d lies far down, among the s bands, which pull its lower mark down to −10.0 eV, and can pull its centre too, which comes out at −3.24 eV, so neither is given as a value.", "Part of Nb 4d lies far down, among the s bands, which pull its lower mark down to −10.2 eV, and can pull its centre too, which comes out at −4.08 eV, so neither is given as a value.", "The highest energy at which Ba 5p holds most of the states is −12.52 eV, with no empty range between that and the next filled states.", "The remaining notes are on the crystal's structure and ground state.", "In r²SCAN, a gap as narrow as this crystal's is often half the real one, or less."]}, "run_times": {"this_property": ["Our DFT code, r²SCAN single point with density of states, 2 runs (20 atoms, 5×5×5 k-mesh, 10×10×10 k-mesh for the density of states): 52 to 55 s each on 16 vCPUs (AMD EPYC).", "Of these, the runs added for the analysis of the shells (methods run: r²SCAN) used 14 vCPU-minutes.", "Of these, the runs added for the analysis of the band edges (methods run: r²SCAN) used 15 vCPU-minutes.", "A calculation may also rest on runs that weren't added for it."]}}